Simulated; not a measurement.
{"formula": "Li3TaO4", "space_group": "P2/c", "property": "band gap", "method": {"name": "HSE06, without phonons or spin–orbit coupling, but for the values that name the coupling", "program": "dft"}, "notes": ["HSE06's band edges were sought on its k-mesh, at points where the ground state's bands lie at or near their edges, and where its own levels pointed to a narrower gap. So a place that symmetry doesn't fix is usually taken from those bands, and is only rough.", "The change that spin–orbit coupling makes to the gap is from HSE06 made self-consistent with it.", "Coordinates of k are in the reciprocal axes of the conventional cell.", "The remaining notes are on the crystal's structure and ground state.", "A crystal with this formula and space group has been made, but this one began from another, predicted structure, and needn't have the same arrangement of atoms."], "values": {"band_gap_eV": 6.13, "gap_type": "indirect", "valence_top_at": "near k = (0.07, 0, −0.27)", "conduction_bottom_at": "Γ", "least_direct_gap_eV": 6.18, "least_direct_gap_at": "Γ", "band_gap_with_spin_orbit_eV": 6.11, "least_direct_gap_with_spin_orbit_eV": 6.16}, "measured": ["Measured on Li3TaO4 (alloy, Fm-3m): band gap 4.65 eV.", "Measured on Li3TaO4 (alloy, Fm-3m): smallest direct gap 4.95 eV (diffuse reflectance)."], "structure": {"cell": {"a": 5.106, "b": 6.03, "c": 5.107, "beta": 108.66}, "sites": [["Li", "2e", 0, 0.082, 0.25], ["Li", "2e", 0, 0.6318, 0.25], ["Li", "2f", 0.5, 0.8753, 0.25], ["Ta", "2f", 0.5, 0.3444, 0.25], ["O", "4g", 0.2569, 0.1366, 0.019], ["O", "4g", 0.276, 0.3921, 0.4997]], "relaxed_in": "r²SCAN", "starting_structure": "a calculated one from the Open Quantum Materials Database"}, "ground_state": {"method": "r²SCAN", "program": "dft", "energy_above_hull_meV_per_atom": 0, "band_gap_eV": 5.03, "band_gap_with_spin_orbit_eV": 5.01, "magnetic_order": "none"}, "notes_on_the_results": {"on_the_method": {"known_error": "In our tests on 35 oxides of early transition metals to which it gave over 4 eV, HSE06's gap was always wider than the measured one, mostly an edge of absorption, by 1.0 eV on average."}}, "run_times": {"this_property": ["HSE06 single point with band energies, 2 runs (16 atoms): 9 s (36 k-points, bands at 2 k-points) and 11 s (45 k-points, bands at 13 k-points) on 16 vCPUs (AMD EPYC).", "HSE06+SOC single point with band energies (16 atoms, 36 k-points, bands at 2 k-points): 58 s on 16 vCPUs (AMD EPYC).", "Together these used 21 vCPU-minutes."]}}